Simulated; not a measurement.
{"formula": "CdZnO2", "space_group": "P3m1", "property": "electronic permittivity and Born charges", "method": {"name": "HSE06 perturbation theory, with the ions held, on the structure from r²SCAN", "program": "dft", "known_error": "In our tests of HSE06 on 19 crystals without moments, the electronic permittivity was typically 2% from the measured one, and at worst 35% too low."}, "notes": ["The indices and the reflectance, at normal incidence, hold well below the gap and above the vibrations, and the polarisability is by Clausius and Mossotti's relation. A single permittivity is a mean over directions, and the single index and the reflectance follow from the mean electronic permittivity. The principal indices are listed lowest first, and the birefringence is their spread.", "Tensors have x along a and y in the plane of a and b, and a Born tensor is that of the atom at its site's listed position, with a row for each direction of the field. An element's sites are numbered in the structure's order.", "The structure's stability wasn't tested in HSE06.", "The remaining notes are on the crystal's structure and ground state.", "The gap of an oxide of Zn, Cd, In or tetravalent Sn in r²SCAN is often half the real one."], "caution": "Some of these results are doubtful; see the notes after them.", "structure": {"cell": {"a": 3.381, "c": 5.623}, "sites": [["Cd", "1a", 0, 0, 0], ["Zn", "1b", "1/3", "2/3", 0.4928], ["O", "1a", 0, 0, 0.391], ["O", "1b", "1/3", "2/3", 0.8371]], "relaxed_in": "r²SCAN", "starting_structure": "a calculated one from the Materials Project"}, "values": {"electronic_permittivity": 4.31, "refractive_index": 2.08, "principal_refractive_indices": [2.055, 2.055, 2.117], "birefringence": 0.062, "reflectance_below_the_gap": 0.122, "electronic_polarisability_Å3_per_formula_unit": 6.97, "electronic_permittivity_tensor": [[4.22, 0, 0], [0, 4.22, 0], [0, 0, 4.48]], "born_charges_e": [{"site": "Cd", "mean": 2.2, "tensor": [[2.15, 0, 0], [0, 2.15, 0], [0, 0, 2.3]]}, {"site": "Zn", "mean": 2.19, "tensor": [[2.17, 0, 0], [0, 2.17, 0], [0, 0, 2.24]]}, {"site": "O1", "mean": -2.21, "tensor": [[-2.19, 0, 0], [0, -2.19, 0], [0, 0, -2.24]]}, {"site": "O2", "mean": -2.18, "tensor": [[-2.12, 0, 0], [0, -2.12, 0], [0, 0, -2.3]]}]}, "ground_state": {"method": "r²SCAN", "program": "dft", "energy_above_hull_meV_per_atom": 92, "magnetic_order": "none"}, "notes_on_the_results": {"notes": ["Where the gap without exact exchange is narrow or closed, as it is here, HSE06's electronic permittivity can be far off.", "The remaining notes are on the crystal's structure and ground state.", "Another structure of this formula, one from Alexandria in space group Pna2_1, lies 51 meV per atom below the crystal."]}, "run_times": {"this_property": ["HSE06 single point (4 atoms, 196 k-points): 5 s on 16 vCPUs (AMD EPYC).", "HSE06 DFPT permittivity and Born charges with their ground state (4 atoms, 196 k-points, 600-point k-mesh for the field's response in a reduced basis, 1,568-point k-mesh for the sum of the electric susceptibility, 48-point k-mesh for the exact exchange in that response): 3.4 min on 16 vCPUs (AMD EPYC).", "Together these used 56 vCPU-minutes."]}}